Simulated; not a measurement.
{"material": "Be(0001) on RuSi(110) (caesium chloride structure)", "family": "metal films on ceramics with which they would react", "design": {"metal": "Be(0001)", "substrate": "RuSi(110)"}, "interface": "Be(0001) on RuSi(110) (caesium chloride structure)", "metal_structure": "hcp", "model": "A clean film on a clean face, at 0 K. It is strained to a common cell with at least six of its atoms to a layer, and never to a smaller one or a multiple of that, even where the two lattices match, so it usually meets the face at many different sites. The work of adhesion is the work to part them, or twice the metal's surface energy if that is less. The contact angle follows from it by the Young–Dupré equation.", "method": "r²SCAN+rVV10 with PAW at 450 eV, in the DFT code. The learned potential PET-MAD searched for the face's reconstruction and the film's placing, and DFT relaxed the lowest that it found, with the ceramic's lower half held and the film's outer layers rigid. There is no dipole correction. Each material's crystal and surface energy, and an insulator's band edges, were calculated once beforehand, and aren't among this design's timed runs.", "check_against_measurements": {"summary": "This method failed its check. On 45 pairs that would react, changes in the work of adhesion were 1.3 J/m² from those of liquid drops, mostly read at second hand, where 0.45 was allowed and predicting none gives 0.94. Under half of the large changes had the right sign. The drops' works were divided by 0.78, for temperature. A real drop lies on the products of its reaction, while this film lies on the unreacted crystal. The angle was not scored, and the height and any barrier are unchecked.", "properties": {}}, "work_of_adhesion_J_per_m2": 3.08, "work_to_part_J_per_m2": 3.08, "work_to_part_before_sides_relax_J_per_m2": 3.58, "work_to_part_by_PET_MAD_J_per_m2": 2.64, "given_back_as_sides_relax_J_per_m2": {"film": 0.3, "ceramic": 0.21}, "contact_angle_degrees": 57, "metal_surface_energy_J_per_m2": 1.99, "ceramic_surface_energy_mean_of_both_faces_J_per_m2": 2.08, "first_layer_above_highest_ceramic_atom_angstrom": 1.93, "first_layer_to_nearest_ceramic_atom": {"Be–Si": {"least_angstrom": 2.24, "mean_angstrom": 2.47, "film_atoms": 11, "film_atoms_near_the_least": 10, "near_means_within_angstrom": 0.35}, "Be–Ru": {"least_angstrom": 2.24, "mean_angstrom": 2.49, "film_atoms": 11, "film_atoms_near_the_least": 7, "near_means_within_angstrom": 0.35}}, "in_the_top_angstrom_of_a_cell_of_the_bare_face": "1 Si and 1 Ru", "area_angstrom2": 47.8, "film_principal_strains": [0.0239, -0.0398], "angle_as_laid_between_film_shortest_in_plane_bond_and_face_shortest_repeat_degrees": 19.5, "k_mesh": [4, 3, 1], "crystals": ["RuSi is indexed in Pm-3m, with a = 2.908 Å, as DFT relaxed it. It started from the Materials Project's entry mp-381, which PET-MAD relaxed first."], "structure_relaxed_by_PET_MAD": {"cell_angstrom": [[0.0, 5.816, 0.0], [-8.225, 0.0, 0.0], [0.0, 0.0, 24.649]], "elements": ["Si", "Si", "Si", "Si", "Ru", "Ru", "Ru", "Ru", "Si", "Si", "Si", "Si", "Ru", "Ru", "Ru", "Ru", "Si", "Si", "Si", "Si", "Ru", "Ru", "Ru", "Ru", "Si", "Si", "Si", "Si", "Ru", "Ru", "Ru", "Ru", "Be", "Be", "Be", "Be", "Be", "Be", "Be", "Be", "Be", "Be", "Be", "Be", "Be", "Be", "Be", "Be", "Be", "Be", "Be", "Be", "Be", "Be", "Be", "Be", "Be", "Be", "Be", "Be", "Be", "Be", "Be", "Be", "Be", "Be", "Be", "Be", "Be", "Be", "Be", "Be", "Be", "Be", "Be", "Be"], "positions_angstrom": [[-2.054, 1.458, 5.5], [-6.166, 1.458, 5.5], [-2.054, 4.366, 5.5], [-6.166, 4.366, 5.5], [-8.225, 5.815, 5.63], [-4.112, 5.815, 5.63], [-8.225, 2.907, 5.63], [-4.112, 2.907, 5.63], [0.0, 1.454, 7.602], [-4.113, 1.454, 7.602], [0.0, 4.362, 7.602], [-4.113, 4.362, 7.602], [-2.056, 0.0, 7.602], [-6.169, 0.0, 7.602], [-2.056, 2.908, 7.602], [-6.169, 2.908, 7.602], [-2.058, 1.444, 9.669], [-6.175, 1.465, 9.634], [-2.053, 4.341, 9.654], [-6.163, 4.379, 9.638], [0.009, -0.007, 9.638], [-4.114, 0.022, 9.658], [-0.028, 2.901, 9.684], [-4.093, 2.93, 9.686], [-8.246, 1.377, 11.664], [-4.19, 1.475, 11.652], [-8.166, 4.38, 11.658], [-4.136, 4.456, 11.685], [-2.031, 5.731, 11.68], [-6.18, 5.873, 11.727], [-2.07, 2.808, 11.825], [-6.187, 2.959, 11.696], [-2.126, 3.001, 14.047], [-1.337, 0.989, 13.68], [-0.781, 4.639, 13.736], [-4.365, 3.404, 13.689], [-3.418, 1.355, 13.766], [-2.916, 5.036, 13.754], [-6.656, 4.186, 13.624], [-5.715, 1.799, 13.64], [-5.014, 5.594, 13.762], [-8.13, 2.611, 13.609], [-7.372, 0.417, 13.749], [-3.139, 3.839, 15.611], [-2.329, 1.693, 15.615], [-1.623, 5.4, 15.583], [-5.358, 4.335, 15.535], [-4.573, 2.212, 15.534], [-3.854, 0.122, 15.563], [-7.595, 4.882, 15.516], [-6.804, 2.745, 15.533], [-6.09, 0.636, 15.559], [-0.82, 3.303, 15.603], [-8.334, 1.197, 15.511], [-2.114, 2.988, 17.364], [-1.367, 0.873, 17.364], [-0.619, 4.574, 17.364], [-4.358, 3.516, 17.364], [-3.61, 1.402, 17.364], [-2.862, 5.103, 17.364], [-6.601, 4.045, 17.364], [-5.853, 1.93, 17.364], [-5.105, 5.632, 17.364], [-8.097, 2.459, 17.364], [-7.349, 0.344, 17.364], [-3.111, 3.869, 19.149], [-2.364, 1.754, 19.149], [-1.616, 5.455, 19.149], [-5.355, 4.398, 19.149], [-4.607, 2.283, 19.149], [-3.859, 0.168, 19.149], [-7.598, 4.926, 19.149], [-6.85, 2.812, 19.149], [-6.102, 0.696, 19.149], [-0.868, 3.34, 19.149], [-8.346, 1.225, 19.149]]}, "structure_relaxed_by_DFT": {"cell_angstrom": [[0.0, 5.816, 0.0], [-8.225, 0.0, 0.0], [0.0, 0.0, 24.649]], "elements": ["Si", "Si", "Si", "Si", "Ru", "Ru", "Ru", "Ru", "Si", "Si", "Si", "Si", "Ru", "Ru", "Ru", "Ru", "Si", "Si", "Si", "Si", "Ru", "Ru", "Ru", "Ru", "Si", "Si", "Si", "Si", "Ru", "Ru", "Ru", "Ru", "Be", "Be", "Be", "Be", "Be", "Be", "Be", "Be", "Be", "Be", "Be", "Be", "Be", "Be", "Be", "Be", "Be", "Be", "Be", "Be", "Be", "Be", "Be", "Be", "Be", "Be", "Be", "Be", "Be", "Be", "Be", "Be", "Be", "Be", "Be", "Be", "Be", "Be", "Be", "Be", "Be", "Be", "Be", "Be"], "positions_angstrom": [[-2.054, 1.458, 5.5], [-6.166, 1.458, 5.5], [-2.054, 4.366, 5.5], [-6.166, 4.366, 5.5], [-8.225, 5.815, 5.63], [-4.112, 5.815, 5.63], [-8.225, 2.907, 5.63], [-4.112, 2.907, 5.63], [0.0, 1.454, 7.602], [-4.113, 1.454, 7.602], [0.0, 4.362, 7.602], [-4.113, 4.362, 7.602], [-2.056, 0.0, 7.602], [-6.169, 0.0, 7.602], [-2.056, 2.908, 7.602], [-6.169, 2.908, 7.602], [-2.054, 1.459, 9.675], [-6.179, 1.47, 9.63], [-2.059, 4.366, 9.665], [-6.164, 4.394, 9.634], [-0.01, 0.007, 9.635], [-4.096, 0.018, 9.643], [-0.029, 2.919, 9.673], [-4.096, 2.921, 9.673], [-8.235, 1.403, 11.688], [-4.186, 1.485, 11.677], [-8.167, 4.401, 11.678], [-4.142, 4.469, 11.691], [-2.046, 5.793, 11.704], [-6.175, 5.883, 11.672], [-2.075, 2.888, 11.794], [-6.184, 2.965, 11.655], [-2.113, 2.966, 14.028], [-1.312, 0.945, 13.713], [-0.769, 4.612, 13.744], [-4.309, 3.343, 13.647], [-3.399, 1.301, 13.766], [-2.9, 4.994, 13.743], [-6.658, 4.151, 13.606], [-5.71, 1.777, 13.608], [-4.983, 5.572, 13.718], [-8.124, 2.584, 13.644], [-7.386, 0.377, 13.707], [-3.124, 3.794, 15.608], [-2.308, 1.652, 15.598], [-1.616, 5.353, 15.569], [-5.35, 4.296, 15.509], [-4.558, 2.173, 15.509], [-3.85, 0.072, 15.547], [-7.593, 4.84, 15.489], [-6.793, 2.698, 15.492], [-6.08, 0.584, 15.528], [-0.808, 3.257, 15.594], [-8.312, 1.144, 15.512], [-2.097, 2.954, 17.351], [-1.349, 0.839, 17.351], [-0.602, 4.54, 17.351], [-4.34, 3.483, 17.351], [-3.593, 1.368, 17.351], [-2.845, 5.069, 17.351], [-6.584, 4.011, 17.351], [-5.836, 1.896, 17.351], [-5.088, 5.598, 17.351], [-8.079, 2.425, 17.351], [-7.332, 0.31, 17.351], [-3.094, 3.835, 19.136], [-2.346, 1.72, 19.136], [-1.599, 5.421, 19.136], [-5.338, 4.364, 19.136], [-4.59, 2.249, 19.136], [-3.842, 0.134, 19.136], [-7.581, 4.893, 19.136], [-6.833, 2.778, 19.136], [-6.085, 0.663, 19.136], [-0.851, 3.306, 19.136], [-8.328, 1.191, 19.136]]}, "notes_on_the_results": {"warnings": ["By PET-MAD's energies of known phases, these two would react, by 0.10 eV an atom. This is their contact before any new phase has grown."]}, "run_times": ["search of a film's placings with PET-MAD (76 atoms): 87 s on 16 vCPUs (AMD EPYC).", "r²SCAN+rVV10 relaxation of a slab, 5 runs (32 to 76 atoms): 23 to 282 s each on 16 vCPUs (Intel Xeon)."]}